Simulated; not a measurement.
{"formula": "La4IrPt", "space_group": "C2/m", "property": "relaxed structure and formation energy", "method": {"name": "r²SCAN", "program": "our DFT code", "known_error": "On alloys and other crystals with few anions or none in our tests, it missed measured formation enthalpies by 0.05 eV per atom and volumes by 1.5% on average. Its competing phases and elements may have used any of our builds. Put on one zero, their energies agreed within 0.13 meV per atom in nine of ten, but about one magnetic run in fifty ended in another state."}, "notes": ["DFT took every step of the relaxation. No distortion of lower symmetry was looked for, except any that an order of spins or orbitals brings, so the crystal may be unstable against one.", "The values with spin–orbit coupling rest on a further run, with no atom moved. All the others leave it out. In our tests on six compounds, our DFT code and VASP differed by 0.01 eV per atom on average in the coupling's effect on the formation energy.", "The hull is built from a list of measured and predicted phases of these elements, in the same method. Most of those were relaxed by a learned potential and then loosely by DFT, which in a few left the potential's cell as it was.", "In our tests the cohesive energies of 22 transition metals missed by 0.4 eV per atom on average, and a compound carries its elements' errors in proportion.", "The states at the Fermi level are averaged over about 0.1 eV.", "A label such as La1 counts that element's sites, in the structure's order.", "The formation energy is relative to double hcp La, fcc Ir and fcc Pt."], "caution": "Some of these results are doubtful; see the notes after them.", "values": {"formation_energy_eV_per_atom": -0.779, "energy_above_hull_meV_per_atom": 22, "cohesive_energy_eV_per_atom": 5.53, "band_gap_eV": 0.0, "states_at_fermi_level_per_eV_per_atom": 0.94, "unenhanced_sommerfeld_coefficient_mJ_per_K2_per_mol_of_atoms": 2.22, "density_g_per_cm3": 8.16, "volume_Å3_per_atom": 31.98, "magnetic_order": "none", "formation_energy_with_spin_orbit_eV_per_atom": -0.762, "band_gap_with_spin_orbit_eV": 0.0, "states_at_fermi_level_with_spin_orbit_per_eV_per_atom": 0.9, "dimensions_of_bonding": 3, "is_polar": false, "nearest_neighbours_Å": {"La–Ir": 2.76, "La–Pt": 2.85}, "neighbours": {"La1": "2 Pt at 2.85 and 3.28 Å, 2 Ir at 3.08 Å and 6 La at 3.68 to 3.85 Å", "La2": "2 Ir at 2.88 Å, 1 Pt at 2.90 Å and 5 La (1 at 3.68, 2 at 3.75 and 2 at 3.89 Å)", "La3": "1 Ir at 2.76 Å, 2 Pt at 3.08 and 3.09 Å and 7 La at 3.75 to 3.92 Å", "Ir": "6 La (2 at 2.76, 2 at 2.88 and 2 at 3.08 Å) [octahedron, uneven bonds, angles 76 to 104°]", "Pt": "7 La at 2.85 to 3.28 Å"}, "lowest_mixture_of_other_formulas": [{"formula": "La7Ir3", "space_group": "P6_3mc", "share_of_atoms": 0.556, "formation_energy_eV_per_atom": -0.635, "structure_is_from": "the Materials Project"}, {"formula": "La4Pt3", "space_group": "R-3c", "share_of_atoms": 0.259, "formation_energy_eV_per_atom": -1.126, "structure_is_from": "Alexandria"}, {"formula": "La7Pt3", "space_group": "P6_3mc", "share_of_atoms": 0.185, "formation_energy_eV_per_atom": -0.844, "structure_is_from": "the Materials Project"}], "energy_above_that_mixture_meV_per_atom": 22}, "structure": {"cell": {"a": 11.955, "b": 9.265, "c": 7.46, "beta": 111.73}, "sites": [["La", "4i", 0.0968, 0, 0.7614], ["La", "4i", 0.345, 0, 0.2364], ["La", "8j", 0.128, 0.2887, 0.2458], ["Ir", "4e", 0.25, 0.25, 0], ["Pt", "4i", 0.1963, 0, 0.4679]], "relaxed_in": "r²SCAN", "before_relaxation": {"source": "a calculated one from the Alexandria database", "space_group": "C2/m", "cell": {"a": 12.578, "b": 8.883, "c": 7.527, "beta": 113.06}, "sites": [["La", "4i", 0.1064, 0, 0.7654], ["La", "4i", 0.3581, 0, 0.2487], ["La", "8j", 0.1281, 0.2792, 0.2433], ["Ir", "4e", 0.25, 0.25, 0], ["Pt", "4i", 0.2105, 0, 0.4779]]}}, "notes_on_the_results": {"notes": ["Started from a learned potential's guess instead, DFT relaxes the crystal into another form, which isn't clearly lower.", "Another structure of this formula, one from Alexandria in space group P2/m, lies 1 meV per atom below the crystal, which counts as a tie, and its volume is about 4% larger.", "No lower state came from starting with parallel or opposed spins."]}, "run_times": {"relaxation_and_ground_state": ["The learned potential PET-MAD, first guess at the structure, which DFT may not use (12 atoms): 16 s on 4 vCPUs (AMD EPYC).", "Our DFT code, r²SCAN single point, 5 runs (12 atoms): from 19 s (80 k-points, light settings) to 74 s (24 k-points, spin-polarised) on 4 vCPUs (AMD EPYC), summing to 3.4 min.", "Our DFT code, r²SCAN single point, 27 runs: from 18 s (12 atoms, 252 k-points) to 49 s (12 atoms, 105 k-points, spin-polarised, light settings) on 16 vCPUs, summing to 13 min.", "Our DFT code, r²SCAN relaxation, 4 runs (12 atoms): from 10 s (36 k-points, 4 steps) to 1.9 min (105 k-points, spin-polarised, 8 steps) on 16 vCPUs (AMD EPYC), summing to 4.5 min.", "Our DFT code, r²SCAN single point with band energies (12 atoms, 147 k-points, bands at 172 k-points): 34 s on 16 vCPUs (AMD EPYC).", "Our DFT code, r²SCAN single point with density of states (12 atoms, 48 k-points, 384-point k-mesh for the density of states): 21 s on 16 vCPUs (AMD EPYC).", "Our DFT code, r²SCAN+SOC single point with density of states (12 atoms, 48 k-points, 384-point k-mesh for the density of states): 95 s on 16 vCPUs (AMD EPYC).", "Together these used 5.6 vCPU-hours."]}}